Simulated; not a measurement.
{"property": "capture of carriers at a defect's level", "host": "wurtzite GaN", "formula": "GaN", "space_group": "P6_3mc", "defect": "Be on a site of Ga next to Li on a site of Ga", "symbol": "Be_Ga–Li_Ga", "level": "(-2/-3)", "series": ["Capture at the levels of Be_Ga–Li_Ga in wurtzite GaN", "Capture at the (-2/-3) level of Be_Ga in wurtzite GaN, alone and with a neighbouring defect", "Capture at the (-2/-3) level of Li_Ga in wurtzite GaN, alone and with a neighbouring defect"], "method": "Every value is calculated by DFT, and not measured, in our plane-wave PAW DFT code. Each is under its method's name: the screened hybrid HSE06; DD-r²SCAN, which is r²SCAN with a share of 1/ε∞ = 0.184 of unscreened exact exchange; the middle-range hybrid HISS; or plain r²SCAN, whose gap is too narrow. The cell has 156 sites, on r²SCAN's lattice, with one mean-value k-point and smooth cutoffs centred on 480 eV (HSE06 and HISS) and 510 eV (DD-r²SCAN and r²SCAN). Each charge's start came from a search of many sites, shapes and spins in r²SCAN and HSE06, on an earlier build. HSE06 relaxed those starts. To find two states that a downhill path joins, one charge's structure is then given the other charge and relaxed. Each method relaxed both states at those spins, and followed each along the line through the minima, with closed shells kept unpolarised. Lower electronic states were searched for at both minima's structures, and not at the other points. The points take a looser SCF tolerance than the default, which moved a test's energy by under 0.2 meV. Where the carrier leaves its orbital on the defect, the difference of the two curves is extended as a straight line. Levels have Kumagai and Oba's correction (Phys. Rev. B 89, 195205), and count from that method's own band edges. The ions beyond the cell are added, as a second vibration that a point charge displaces, to the relaxation energies, Huang–Rhys factors, light, barriers and cross-sections. Cross-sections follow Alkauskas, Yan and Van de Walle (Phys. Rev. B 90, 075202), on each method's anharmonic curves. All take HSE06's electron–phonon coupling with the bands within 26 meV of the edge, uncorrected for the cell's charge, and a point charge's Sommerfeld factor at HSE06's harmonic mean mass. That analysis is by our own code. There is no spin–orbit coupling, dispersion term, vibrational entropy or narrowing of the gap by vibrations.", "lab_check": {"result": "This kind missed most of the marks that were set before it was compared with measurements. Only its levels passed. The figures are HSE06's, mostly for Si, Ge and GaN, and no gate oxide or silicon nitride was checked.", "levels": "Passed in HSE06 and DD-r²SCAN, and missed in the other two. 55 of 57 were found, and missed by 0.13 eV on average (10% of the gap), and by up to 0.67. DD-r²SCAN's missed by 0.13, HISS's by 0.18 and r²SCAN's by 0.28. Differences within a host missed by 0.14 eV, which is 90% of their mean size, though those over 0.2 eV had the right sign in 93% of pairs. The only three in oxides (Ga₂O₃ and ZnO) were all about 0.4 eV too shallow (34 to 71% of their depth). HSE06's gaps of GaN and AlN are 8% too narrow, and the other hybrids' 5 to 16% too wide. Oxides' gaps may be further off.", "relaxation_energies": "Missed. 20 were too large by 0.17 eV on average (53% of the measured mean), as an offset and not a factor, and the other hybrids' were larger still. In GaN about 0.07 eV of that comes from how the measured ones are defined. Changes within a host were good to 28%, and those over 0.1 eV had the right sign in 96% of pairs. Ten phonon energies were 37% too low, largely as they leave out the ions beyond the cell.", "light": "Missed. All 16 energies were too low, by 0.45 eV on average (17%; DD-r²SCAN's missed by 12% and HISS's by 11%) and by up to 1.3 in ZnO, though changes over 0.2 eV within a host all had the right sign. Ten widths in GaN were within 11% on average, but their order was unreliable.", "cross_sections": "Missed badly. 30 of 44 got a value. The 16 that release under three times their relaxation energy were off by a median factor of 10, and by up to 10⁵. The other 14 were off by a median factor of about 6,000, and by up to 10¹⁰ or more, nearly all too low, as were all 7 at attractive centres.", "barriers": "Missed. The cross-sections' own had a value for only 11, which missed by 0.02 eV on average, or as much as their size. Of the 16 classical barriers on the curves, 8 were under 0.1 eV, and the rest were 0.12 to 2.3 eV. So a high barrier or a small cross-section here doesn't show that the real capture is slow."}, "known_error": "A random sample, of 69 levels of 25 defects, was repeated in HSE06 in a cell about twice as large, at one k-point. In gaps over 2 eV the levels moved by 0.3% of the gap on average, the relaxation energies by 1.5% of their mean and the barriers by 5% of theirs. In narrower gaps those were 1.3%, 7% and 27%, the last mostly in a few cases. Cross-sections typically moved under twofold, but at worst by over 10⁵ (in Ge). By the later, fuller set of those repeats, about one in nine distances between the minima, and one in seven Huang–Rhys factors, moved by 10% or more. Searching 26 crossings in all coordinates changed their barriers by about 20% of their mean, and lowered 5 by over 0.1 eV. In a small cell, VASP's HSE06 repeated 172 sums of the two relaxation energies to 0.3% of their mean in the wider gaps, and to 0.5% in the narrower. In one more it ended in another electronic state, and was 55% higher. A barrier that rests on an extended curve is rough. Searching 61 defects again, with three times the random moves, found a lower state at 7 of their 183 stable charges (4%).", "definitions": "Q is the mass-weighted distance along the straight line from the higher charge's minimum (x = 0) to the lower's (x = 1). A charge's relaxation energy is its energy at the other's structure above its own minimum. Its phonon energy is from the cell's curvature along Q about that minimum, and its Huang–Rhys factor counts the phonons in its relaxation. A barrier on the curves is the least classical energy at which the two states meet, with the carrier at its band's edge. Tunnelling or a crossing off the line can make a real activation energy far lower, and a repulsive centre's field adds to it. Marcus's is (released − λ)²/4λ, for the mean relaxation energy λ, where the two are within twofold. A capture is inverted if it releases more than the final charge's relaxation energy. Light's energies are vertical ones, between the level and that band's edge. They're given where they lie in the gap and both charges keep the carrier on the defect, and don't show that it glows. A width is at half height, for a Gaussian. It takes one vibration along the line for all those in the cell, and so is narrower than they would give wherever soft and stiff ones both take part. A cross-section is for direct capture by many phonons alone, into one final structure, and is the coefficient over √(3kT/m), with the density-of-states mass. It leaves out capture through excited or hydrogen-like states, other vibrations, Auger capture and light, so a real one can be far larger. The carrier is taken to be in its band, though many oxides trap holes by themselves. A host's atom between the sites, with an empty site beside it, has sometimes just swung aside by about 1 Å, with its bonds whole. A small v is a vacancy.", "notes_with_values_in_HSE06_unless_they_name_another_method": ["Some of these results are doubtful; see the notes after them."], "band_gap_eV": {"HSE06": 3.21, "DD-r²SCAN": 3.69, "HISS": 4.06, "r²SCAN": 2.36}, "level_above_valence_band_eV": {"HSE06": 2.05, "DD-r²SCAN": 2.34, "HISS": 2.51, "r²SCAN": 1.52}, "distance_between_the_minima_u½Å": {"HSE06": 1.67, "DD-r²SCAN": 1.68, "HISS": 1.75, "r²SCAN": 1.51}, "longest_move_of_an_atom_Å": {"HSE06": 0.22, "DD-r²SCAN": 0.22, "HISS": 0.24, "r²SCAN": 0.18}, "part_of_each_relaxation_energy_from_ions_beyond_the_cell_eV": 0.14, "states": [{"charge": -2, "net_spin_μB": 1, "structure_in_HSE06": "One Be lies on a 4-fold site of Ga, with 4 N at 1.78 to 1.83 Å. One Li lies on a 4-fold site of Ga, with 4 N at 1.96 to 2.43 Å. Those two atoms are 3.36 Å apart.", "relaxation_energy_eV": {"HSE06": 0.74, "DD-r²SCAN": 0.78, "HISS": 0.9, "r²SCAN": 0.52}, "phonon_energy_meV": {"HSE06": 43, "DD-r²SCAN": 43, "HISS": 45, "r²SCAN": 41}, "Huang_Rhys_factor": {"HSE06": 16.0, "DD-r²SCAN": 16.0, "HISS": 18.0, "r²SCAN": 11.0}}, {"charge": -3, "net_spin_μB": 0, "structure_in_HSE06": "One Be lies on a 4-fold site of Ga, with 4 N at 1.71 to 1.87 Å. One Li lies on a 4-fold site of Ga, with 4 N at 2.04 to 2.08 Å. Those two atoms are 3.09 Å apart.", "relaxation_energy_eV": {"HSE06": 0.83, "DD-r²SCAN": 0.85, "HISS": 0.93, "r²SCAN": 0.71}, "phonon_energy_meV": {"HSE06": 49, "DD-r²SCAN": 49, "HISS": 50, "r²SCAN": 48}, "Huang_Rhys_factor": {"HSE06": 16.0, "DD-r²SCAN": 16.0, "HISS": 17.0, "r²SCAN": 13.0}}], "electron_capture": {"reaction": "Be_Ga–Li_Ga(-2) + e⁻ → Be_Ga–Li_Ga(-3)", "centre": "repulsive", "energy_released_eV": {"HSE06": 1.17, "DD-r²SCAN": 1.35, "HISS": 1.55, "r²SCAN": 0.84}, "barrier_on_the_curves_eV": {"HSE06": 0.03, "DD-r²SCAN": 0.07, "r²SCAN": 0.01}, "Marcus's_barrier_eV": {"HSE06": 0.05, "DD-r²SCAN": 0.09, "HISS": 0.11, "r²SCAN": 0.02}, "emitted_light_eV": {"HSE06": 0.34, "DD-r²SCAN": 0.5, "HISS": 0.62, "r²SCAN": 0.13}, "absorbed_light_that_frees_the_carrier_eV": {"HSE06": 1.9, "DD-r²SCAN": 2.13, "HISS": 2.45, "r²SCAN": 1.36}, "direct_multiphonon_cross_section_at_300_K_cm²": {"HSE06": 1.2e-20, "DD-r²SCAN": 5e-21, "HISS": 2.5e-21, "r²SCAN": 2e-20}, "its_range_among_the_hybrids_in_decades": 0.7, "in_HSE06": {"coupling_eV_per_u½Å": 0.0022, "coupling_taken_at": "Be_Ga–Li_Ga(-3)", "Sommerfeld_factor_at_300_K": 0.0017, "coefficient_at_300_K_cm³_per_s": 3.2e-13, "cross_section_cm²": {"150 K": 1.5e-21, "450 K": 3.3e-20}, "its_activation_energy_near_300_K_eV": 0.07}}, "hole_capture": {"reaction": "Be_Ga–Li_Ga(-3) + h⁺ → Be_Ga–Li_Ga(-2)", "centre": "attractive", "energy_released_eV": {"HSE06": 2.05, "DD-r²SCAN": 2.34, "HISS": 2.51, "r²SCAN": 1.52}, "barrier_rests_on_an_extended_curve_in": "HSE06, DD-r²SCAN, HISS and r²SCAN", "Marcus's_barrier_eV": {"HSE06": 0.51, "DD-r²SCAN": 0.71, "HISS": 0.69, "r²SCAN": 0.34}, "emitted_light_eV": {"HSE06": 1.31, "DD-r²SCAN": 1.56, "HISS": 1.61, "r²SCAN": 1.0}, "its_width_at_0_K_eV": {"HSE06": 0.43, "DD-r²SCAN": 0.45, "HISS": 0.5, "r²SCAN": 0.34}, "absorbed_light_that_frees_the_carrier_eV": {"HSE06": 2.88, "DD-r²SCAN": 3.19, "HISS": 3.44, "r²SCAN": 2.23}, "doubts_on_the_cross_section": "An attractive centre often captures much faster through its hydrogen-like states.", "direct_multiphonon_cross_section_at_300_K_cm²": {"HSE06": 2.5e-18, "DD-r²SCAN": 7.8e-20, "HISS": 7.3e-20, "r²SCAN": 2.1e-17}, "its_range_among_the_hybrids_in_decades": 1.5, "in_HSE06": {"coupling_eV_per_u½Å": 0.075, "coupling_taken_at": "Be_Ga–Li_Ga(-2)", "Sommerfeld_factor_at_300_K": 35.0, "coefficient_at_300_K_cm³_per_s": 2.5e-11, "cross_section_cm²": {"150 K": 1.5e-18, "450 K": 7.8e-18}, "its_activation_energy_near_300_K_eV": 0.05}}, "agreement_between_methods": {"the_level_lies": {"in the gap's upper half": "HSE06, DD-r²SCAN, HISS and r²SCAN"}, "the_lower_barrier_on_the_curves_is": {"the electron's": "HSE06, DD-r²SCAN, HISS and r²SCAN"}, "the_electron's_capture_is": {"inverted": "HSE06, DD-r²SCAN, HISS and r²SCAN"}, "the_hole's_capture_is": {"inverted": "HSE06, DD-r²SCAN, HISS and r²SCAN"}, "range_of_λ_among_the_hybrids_as_percent_of_its_mean": 16}, "atoms_in_HSE06": {"orbital_that_takes_the_carrier": "By Löwdin's projections at x = 0.5 and one k-point, which can make like atoms differ, it has 69% on N1 (mostly p) and 5% on N4 (mostly p), and 2% on the half of the atoms that is furthest from the defect.", "bonds_and_near_distances_that_change_most_Å_from_-2_to_-3": ["N1–Li1 2.425 → 2.047", "N7–Li1 1.984 → 2.081", "N6–Li1 1.978 → 2.055", "Ga1–N1 1.949 → 1.874", "N1–Be1 1.780 → 1.706", "N1–Ga2 1.940 → 1.867"], "columns": "atom | place at x = 0, in Å from the defect's middle | move to x = 1, in Å | moments at x = 0 and 1, in μB | Bader charges likewise", "nearest_atoms": ["Be1 | -0.86 -1.44 -0.01 | -0.02 0.11 -0.05 | 0.02 0.00 | 1.72 1.72", "Li1 | 0.86 1.44 0.01 | -0.17 -0.12 -0.06 | 0.02 0.00 | 0.87 0.87", "N1 | -1.08 0.18 -0.71 | 0.13 0.08 0.06 | 0.73 0.00 | -1.37 -1.89", "N2 | 0.62 -2.25 -0.64 | 0.00 0.00 -0.01 | 0.00 0.00 | -1.81 -1.79", "N3 | -0.87 -1.39 1.80 | -0.01 0.01 0.01 | 0.00 0.00 | -1.80 -1.79", "N4 | -2.37 -2.25 -0.65 | -0.02 -0.02 0.00 | 0.05 0.00 | -1.77 -1.78", "N5 | 2.38 0.42 -0.70 | 0.02 0.00 0.00 | 0.01 0.00 | -1.74 -1.73", "N6 | 0.72 1.38 1.98 | 0.01 0.01 0.02 | 0.01 0.00 | -1.74 -1.73", "N7 | 0.71 3.29 -0.70 | 0.01 0.01 0.00 | 0.01 0.00 | -1.74 -1.73", "Ga1 | -0.86 0.43 -2.63 | 0.00 -0.01 0.11 | 0.03 0.00 | 1.67 1.65", "Ga2 | -2.46 1.36 -0.03 | 0.07 -0.06 -0.04 | 0.03 0.00 | 1.68 1.66"]}, "curves_in_HSE06": {"columns": "x | Q in u½Å | the cell's energy in eV above its own minimum, of Be_Ga–Li_Ga(-2) | of Be_Ga–Li_Ga(-3). Brackets mark a point that the curve leaves out, as one charge's electrons are changing their state there or before it, and a dash one that wasn't obtained.", "points": ["-2.14 | -3.57 | 2.586 | 5.488", "-1.55 | -2.59 | 1.390 | 3.831", "-1.00 | -1.68 | 0.594 | 2.488", "-0.48 | -0.80 | 0.138 | 1.430", "0.00 | 0.00 | 0.000 | 0.686", "0.25 | 0.42 | 0.038 | 0.397", "0.50 | 0.83 | 0.151 | 0.182", "0.75 | 1.25 | 0.338 | 0.047", "1.00 | 1.67 | 0.593 | 0.000", "1.43 | 2.39 | (1.084) | 0.161", "1.83 | 3.04 | – | 0.637", "2.18 | 3.64 | – | 1.450", "2.51 | 4.19 | – | 2.668"]}, "host_crystal": {"primitive_cell_Å": ["3.1839 0.0000 0.0000", "-1.5920 2.7574 0.0000", "0.0000 0.0000 5.1846"], "supercell_matrix": [[3, -1, 1], [-2, -3, 2], [1, -2, -2]], "nearest_image_Å": 12.6, "means_over_directions_in_r²SCAN": {"optical_permittivity": 5.43, "static_permittivity": 9.95, "mean_longitudinal_optical_phonon_meV": 91}, "masses_of_one_band_and_valley_in_HSE06": {"electron": {"density_of_states": 0.2, "harmonic_mean": 0.2}, "hole": {"density_of_states": 1.4, "harmonic_mean": 0.51}}}, "notes_on_the_results": {"notes_with_values_in_HSE06_unless_they_name_another_method": ["In the search for starts this pair at -3 lay above its separated parts at every Fermi level, so there it isn't bound, and would last only while they can't move."]}, "run_times": ["HSE06 relaxation and search for lower electronic states in our DFT code, 3 runs (156 atoms): 25 to 36 s each on one H100.", "HSE06 in our DFT code: both charges' relaxations, the points of both curves, and the searches for lower electronic states (156 atoms): 164 s on one H100.", "HSE06 relaxation of the perfect supercell, and band edges in the primitive cell, in our DFT code (156 atoms): 19 s on one H200.", "HSE06 electron–phonon couplings with the band edges in our DFT code (156 atoms): 123 s on one H100.", "DD-r²SCAN in our DFT code: both charges' relaxations, the points of both curves, and the searches for lower electronic states (156 atoms): 196 s on one H100.", "DD-r²SCAN relaxation of the perfect supercell, and band edges in the primitive cell, in our DFT code (156 atoms): 17 s on one H200.", "HISS in our DFT code: both charges' relaxations, the points of both curves, and the searches for lower electronic states (156 atoms): 240 s on one H100.", "HISS relaxation of the perfect supercell, and band edges in the primitive cell, in our DFT code (156 atoms): 28 s on one H200.", "r²SCAN in our DFT code: both charges' relaxations, the points of both curves, and the searches for lower electronic states (156 atoms): 972 s on 32 vCPUs (Intel Xeon Platinum 8488C).", "r²SCAN relaxation of the perfect supercell, and band edges in the primitive cell, in our DFT code (156 atoms): 12 s on one H200."]}